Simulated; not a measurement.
{"formula": "BiMn2I8", "space_group": "C2/m", "property": "magnetic ordering temperature, exchange couplings and magnons", "method": {"name": "r²SCAN+U+rVV10 (U = 1.7 eV on Mn) fit to collinear orders' energies, with a classical Monte Carlo", "program": "The DFT code and UppASD 6.0.2", "known_error": "On oxides and fluorides with a U it was mostly too low, and came within a quarter of the measured ordering temperature for 7 of 9 in our first test but only 1 of 11 in a second, where it gave 0.1 to 2 times the measured one, and it was far too high for a ferromagnetic iodide."}, "notes": ["The couplings are from the energies of collinear orders, with the relaxed crystal held. 19 runs were made, in cells of up to 22 atoms. The k-meshes have 24 to 48 points.", "The Curie–Weiss temperature is much rougher than an ordering temperature, and can have the wrong sign where couplings compete.", "With the same couplings, quantum spins S would have mean-field and Curie–Weiss temperatures (S + 1)/S times as large as these classical ones.", "With a U the couplings and magnons may still be too strong. Classical spins order too low, which can hide that in the temperature.", "The values leave out spin–orbit coupling.", "The remaining notes are on the crystal's structure and ground state.", "In our tests on five chlorides and bromides, the gap in r²SCAN with a U was up to 1.5 eV too narrow.", "With spin–orbit coupling a gap in r²SCAN+U+rVV10 is usually too narrow, so it needn't be nearer the real one than the gap without.", "r²SCAN+U+rVV10 can choose the wrong magnetic order, or give one to a crystal that really has none."], "caution": "Some of these results are doubtful; see the notes after them.", "structure": {"cell": {"a": 12.156, "b": 11.495, "c": 7.001, "beta": 99.95}, "sites": [["Bi", "2a", 0, 0, 0], ["Mn", "4i", 0.2199, 0, 0.6655], ["I", "4i", 0.2275, 0, 0.2811], ["I", "4i", 0.4423, 0, 0.7736], ["I", "8j", 0.1074, 0.1865, 0.7746]], "relaxed_in": "r²SCAN+U+rVV10 (U = 1.7 eV on Mn)", "starting_structure": "a calculated one from the Alexandria database"}, "values": {"neel_temperature_K": null}, "ground_state": {"method": "r²SCAN+U+rVV10", "program": "dft", "energy_above_hull_meV_per_atom": 115, "magnetic_order": "antiferromagnetic"}, "notes_on_the_results": {"notes": ["The fit is too poor for any of the figures below to be given as a value. Such a misfit comes from couplings of more than two spins, from orbitals that are filled differently in different orders, or from longer couplings than could be fitted.", "They are fitted to E = −Σ J e·e over pairs of unit vectors, so a positive J favours parallel spins. There are 7 couplings, out to 7.7 Å, which take in those of longer bonds. Of the couplings, 6 are too small to tell from none, and taken as none. The fit misses the energies by 8.2 meV per spin, where those energies span 100 meV per spin. The spins are Mn 4.5 μB, by the orders' net moments.", "The chief couplings in meV, each with the first atom's number of such neighbours: Mn–Mn +88.3 (1 at 7.57 Å).", "All of one atom's couplings add up to: Mn +88.3 meV.", "In the model this order is stable against every small turn, so no spiral, canting or other order lies lower.", "In a classical Monte Carlo (UppASD) it is disordered even at a twenty-fifth of the 342 K of mean field, so no ordering temperature or magnons are given. Its couplings of over a twentieth of the strongest join the spins only into small groups. The Curie–Weiss temperature is +342 K for these classical spins.", "The remaining notes are on the crystal's structure and ground state.", "The ground state's band edges weren't searched for again with spin–orbit coupling, so its gap with that may be too wide."]}, "run_times": {"this_property": ["r²SCAN+U+rVV10 single point, 19 runs (spin-polarised): from 16 s to 1.9 min (both of those: 22 atoms, 24 k-points) on 16 vCPUs, summing to 13 min.", "UppASD, classical Heisenberg Monte Carlo temperature scan with the model's ground state and spin waves (4 spins and 2 couplings per cell, supercells of some thousands of spins): 5 s on 16 vCPUs (Intel Xeon).", "Together these used 3.4 vCPU-hours."]}}